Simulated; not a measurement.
{"formula": "CrN", "space_group": "F-43m", "property": "optical response and colour of a metal", "method": {"name": "r²SCAN", "program": "dft", "known_error": "In our tests on 21 metals, its reflectance near 633 nm missed the measured one by 4 percentage points in the median, but by 19 to 28 in copper, TiN and AuAl₂, and in an earlier test by 38 in VN."}, "notes": ["The spectrum is that of independent particles, without local fields or spin–orbit coupling. The free electrons' damping isn't calculated, but taken as 0.1 eV. The transitions between bands are smeared by 0.1 eV, and their lifetimes, which would smooth peaks and dips, are left out.", "A reflectance is a flat surface's at normal incidence, and the colour is that of its mirror reflection in daylight. They and ε are means over polarisations. The film is free-standing and has that mean ε, and the sunlight is AM1.5G. The sphere is far smaller than the wavelength, and a value for a range is a mean over photon energy. The dip is the lowest clear local minimum from 390 to 750 nm, and its place is only rough.", "These are the figures of the magnetic order that is given, and can change much with that order. The plasma energy and colour can be far off if the moments are false.", "The lowest plasmon is taken as the first energy at which ε₁ rises through zero with an ε₂ under 2, or under 5 if that zero is sharp. The strongest peak of energy loss can lie far higher.", "The remaining notes are on the crystal's structure and ground state.", "r²SCAN can give a metal moments that are too large, or that the real one lacks, and can choose the wrong order."], "structure": {"cell": {"a": 4.39}, "sites": [["Cr", "4a", 0, 0, 0], ["N", "4c", 0.25, 0.25, 0.25]], "relaxed_in": "r²SCAN", "starting_structure": "a calculated one from the Alexandria database"}, "values": {"unscreened_plasma_energy_of_free_electrons_eV": 5.44, "lowest_plasmon_eV": 4.66, "interband_onset_eV": 0.72, "width_of_clear_window_above_plasmon_eV": 0.0, "reflectance_percent": {"450 nm": 59, "550 nm": 52, "633 nm": 56, "650 nm": 59}, "permittivity_at_633_nm": {"ε1": -4.5, "ε2": 16}, "dip_in_reflectance": {"wavelength_nm": 570, "reflectance_percent": 49}, "interband_ε2": {"0.5 eV": 0.0, "0.75 eV": 1.5, "1 eV": 6.6, "1.25 eV": 24, "1.5 eV": 36, "2 eV": 15, "3 eV": 8.2, "5 eV": 3.5}, "plasmonic_quality_−ε1/ε2_at_633_nm": 0.28, "colour_CIELAB": {"L*": 78, "a*": 1, "b*": -5, "C*": 6}, "sunlight_absorbed_by_an_opaque_piece_percent": 41, "daylight_through_a_10_nm_film_percent": 25, "absorption_of_a_small_sphere_in_water_um2_per_um3": {"400 to 700 nm": 19, "700 to 1350 nm": 4.9}, "mean_interband_ε2_from_800_to_2500_nm": 14}, "ground_state": {"method": "r²SCAN", "program": "dft", "energy_above_hull_meV_per_atom": 194, "magnetic_order": "ferromagnetic"}, "notes_on_the_results": {"notes": ["The mean ε₁ first rises through zero at 0.96 eV, but with an ε₂ of 8.9 that is too damped to count as a plasmon. The lowest zero that is sharp, or has little loss, is the plasmon at 4.66 eV.", "Up to 8 eV, the mean ε₂ of the transitions between bands has local peaks of 36 at 1.5 eV, 19 at 2.4 eV and 8.4 at 5.8 eV. It first reaches 1 at 0.72 eV. It is over 1 at the plasmon, so no clear window, in which it would stay under 1, opens there.", "Between 0.5 and 5 eV, a small sphere of it in water absorbs with its most prominent peak at 4.25 eV, where its cross-section for each volume is 87 μm² per μm³ and ε is −1.7 + 4.5i. The sphere's plasmon needs ε₁ near −3.5 and a small ε₂.", "The remaining notes are on the crystal's structure and ground state.", "The crystal lies 194 meV per atom above another structure of this formula, a measured one (COD 9016422) in space group Fm-3m."]}, "run_times": {"this_property": ["r²SCAN single point with independent-particle optics (2 atoms, 24×24×24 k-mesh, 13 empty bands, spin-polarised): 1.9 min on 4 vCPUs (AMD EPYC)."]}}